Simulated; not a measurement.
{"formula": "TlBa2BiS5", "space_group": "Cmc2_1", "property": "effective masses", "method": {"name": "r²SCAN+rVV10 without spin–orbit coupling or phonons, as the bare bands' conductivity masses, averaged over each edge's carriers at 300 K", "program": "The DFT code and BoltzTraP2 26.3.1", "known_error": "In our tests against HSE06 with spin–orbit coupling, r²SCAN's mean masses were 8% off for the electrons of 12 semiconductors and 13% off for the holes of nine, which were mostly too light."}, "notes": ["A carrier's mass is the harmonic mean over directions.", "The distance to the next band is the least at one k-point, among the states within 0.1 eV of the edge.", "Spin–orbit coupling on its heavy atoms can change the masses markedly.", "Coordinates of k are in the reciprocal axes of the conventional cell.", "The remaining notes are on the crystal's structure and ground state.", "Without spin–orbit coupling, a narrow gap in r²SCAN+rVV10 of a compound of Sb, Te, Hg or Tl can be too wide as well as too narrow."], "values": {"electron_mass_mₑ": 0.24, "electron_masses_by_direction_mₑ": {"along a": 0.16, "along c": 0.23, "along b": 0.43}, "electron_density_of_states_mass_mₑ": 0.24, "effective_density_of_conduction_states_at_300_K_per_cm3": 3e+18, "conduction_bottom_at": "Γ", "distance_to_the_next_conduction_band_eV": 1.09, "hole_mass_mₑ": 1.0, "hole_masses_by_direction_mₑ": {"along a": 0.68, "along c": 0.88, "along b": 3.0}, "hole_density_of_states_mass_mₑ": 1.7, "effective_density_of_valence_states_at_300_K_per_cm3": 5.6e+19, "valence_top_at": "near k = (0.29, 1, 0)", "distance_to_the_next_valence_band_eV": 0.3}, "structure": {"cell": {"a": 4.199, "b": 18.336, "c": 12.783}, "sites": [["Tl", "4a", 0, 0.0519, 0], ["Ba", "4a", 0, 0.3679, 0.1375], ["Ba", "4a", 0, 0.3857, 0.7599], ["Bi", "4a", 0, 0.283, 0.428], ["S", "4a", 0, 0.0056, 0.6756], ["S", "4a", 0, 0.1422, 0.4463], ["S", "4a", 0, 0.1871, 0.0819], ["S", "4a", 0, 0.2147, 0.7848], ["S", "4a", 0, 0.4549, 0.3861]], "relaxed_in": "r²SCAN+rVV10", "starting_structure": "a calculated one from the Alexandria database"}, "ground_state": {"method": "r²SCAN+rVV10", "program": "dft", "energy_above_hull_meV_per_atom": 0, "magnetic_order": "none"}, "run_times": {"this_property": ["r²SCAN+rVV10 single point with band energies, 7 runs (18 atoms, 80 k-points): from 7 s (bands at 1 k-point) to 1.9 min (bands at 320 k-points) on 16 vCPUs, summing to 5.1 min.", "BoltzTraP2, band interpolation and Boltzmann transport (18 atoms, 3 bands, 566 irreducible k-points): 11 s on 4 vCPUs (Intel Xeon).", "Together these used 83 vCPU-minutes."]}}